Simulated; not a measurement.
{"formula": "TaAl28", "space_group": "I-43m", "property": "plasma frequency and Fermi velocity", "method": {"name": "r²SCAN", "program": "The DFT code and BoltzTraP2 26.3.1", "known_error": "In our tests on 28 metals, its plasma frequencies missed the measured ones by 13% in the median and were mostly too high, most of all in the magnets Fe and FeSn, at 1.7 and 2.6 times the measured."}, "notes": ["BoltzTraP2 interpolated the bands from 816 irreducible k-points. The sums over the Fermi surface are at 300 K, without spin–orbit coupling. The plasma frequency is Drude's, unscreened. All electrons are taken to have one mean free path λ, which isn't calculated. Correlations that make electrons heavier are left out."], "values": {"plasma_frequency_eV": 4.79, "rms_fermi_velocity_1e5_m_per_s": 5.95, "resistivity_times_mean_free_path_1e-16_ohm_m2": 14.0}, "structure": {"cell": {"a": 9.796}, "sites": [["Ta", "2a", 0, 0, 0], ["Al", "8c", 0.1701, 0.1701, 0.1701], ["Al", "24g", 0.0927, 0.0927, 0.717], ["Al", "24g", 0.1391, 0.1391, 0.4503]], "relaxed_in": "r²SCAN", "starting_structure": "a calculated one from the Open Quantum Materials Database"}, "ground_state": {"method": "r²SCAN", "program": "dft", "energy_above_hull_meV_per_atom": 98, "magnetic_order": "none"}, "notes_on_the_results": {"notes": ["On their own k-mesh, these sums have 0.40 states per eV and atom at the Fermi level."]}, "run_times": {"this_property": ["r²SCAN single point with band energies, 11 runs (29 atoms, 5×5×5 k-mesh): from 9 s (bands at 16 k-points) to 90 s (bands at 816 k-points) on 16 vCPUs, summing to 6.3 min.", "BoltzTraP2, band interpolation and Boltzmann transport, 6 runs (29 atoms, 11 bands): from 5 s (16 irreducible k-points) to 17 s (816 irreducible k-points) on 4 vCPUs (Intel Xeon), summing to 55 s.", "Together these used 1.7 vCPU-hours."]}}